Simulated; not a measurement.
{"formula": "Pd8AuAl2", "space_group": "Immm", "property": "Bader charges", "method": {"name": "r²SCAN, with Bader's analysis of the density", "program": "our DFT code", "known_error": "In our tests on over 100 crystals, our DFT code's and VASP's mean charges of an element differed by 0.01 e in the median, and by about 0.3 e at most, in perchlorates, where our DFT code's match a calculation with all the electrons."}, "notes": ["Sites are numbered by element in the order of the structure's list, and are given only where an element's atoms differ by 0.05 e or more.", "A Bader charge is not an oxidation state: in a salt it's usually smaller, and in an alloy it also counts how the atoms share the space.", "Our own script averages the atoms' charges, and gives any maximum of the density on a bond between two like atoms of a non-metal or metalloid to those atoms.", "Electrons between the atoms, as in an electride, count as an atom's unless the density has a maximum there.", "The values leave out spin–orbit coupling."], "structure": {"cell": {"a": 4.043, "b": 6.89, "c": 12.027}, "sites": [["Pd", "4g", 0, 0.3065, 0], ["Pd", "4i", 0, 0, 0.1534], ["Pd", "8l", 0, 0.2167, 0.3399], ["Au", "2b", 0, 0.5, 0.5], ["Al", "4j", 0.5, 0, 0.3054]], "relaxed_in": "r²SCAN", "starting_structure": "a calculated one from the Alexandria database"}, "values": {"mean_charges_e": {"Pd": -0.45, "Au": -0.21, "Al": 1.91}, "charges_of_unlike_sites_e": {"Pd1": -0.3, "Pd2": -0.24, "Pd3": -0.63}, "mean_basin_volumes_Å3": {"Pd": 17.3, "Au": 17.2, "Al": 6.1}}, "ground_state": {"method": "r²SCAN", "program": "our DFT code", "energy_above_hull_meV_per_atom": 31, "magnetic_order": "none"}, "notes_on_the_results": {"notes": ["The remaining notes are on the crystal's structure and ground state.", "Another structure of this formula, one from Alexandria in space group C2/m, lies 31 meV per atom below the crystal."]}, "run_times": {"this_property": ["Our DFT code, r²SCAN single point with Bader charges (11 atoms, 480 k-points): 50 s on 4 vCPUs (Intel Xeon)."]}}